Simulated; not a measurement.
{"formula": "CoTi5N6", "space_group": "C2/m", "property": "relaxed structure and formation energy", "method": {"name": "r²SCAN", "program": "dft", "known_error": "On magnetic metals in our tests, it missed measured formation enthalpies by 0.08 eV per atom and volumes by 2% on average. Its competing phases and elements may have used any of our builds. Put on one zero, their energies agreed within 0.13 meV per atom in nine of ten, but about one magnetic run in fifty ended in another state."}, "notes": ["A learned potential took the relaxation's first steps, and DFT finished it. No distortion of lower symmetry was looked for, except any that an order of spins or orbitals brings, so the crystal may be unstable against one.", "The hull is built from a list of measured and predicted phases of these elements, in the same method. Most of those were relaxed by a learned potential and then loosely by DFT, which in a few left the potential's cell as it was.", "In our tests the cohesive energies of 22 transition metals missed by 0.4 eV per atom on average, and a compound carries its elements' errors in proportion.", "The states at the Fermi level are averaged over about 0.1 eV.", "A label such as Ti1 counts that element's sites, in the structure's order.", "Our list of phases has no other structure of this formula, so none was compared.", "r²SCAN can give a metal moments that are too large, or that the real one lacks, and can choose the wrong order.", "r²SCAN puts the magnetic metals Cr, Fe and Co too low in energy beside many of their compounds, so this crystal's energy above the hull may be too high."], "caution": "Some of these results are doubtful; see the notes after them.", "structure": {"cell": {"a": 5.174, "b": 8.982, "c": 5.164, "beta": 109.46}, "sites": [["Co", "2a", 0, 0, 0], ["Ti", "2d", 0, 0.5, 0.5], ["Ti", "4g", 0, 0.3352, 0], ["Ti", "4h", 0, 0.1598, 0.5], ["N", "4i", 0.2556, 0, 0.7488], ["N", "8j", 0.2441, 0.3291, 0.7441]], "relaxed_in": "r²SCAN", "before_relaxation": {"source": "a calculated one from the Alexandria database", "space_group": "C2/m", "cell": {"a": 5.201, "b": 9.004, "c": 5.193, "beta": 109.49}, "sites": [["Co", "2a", 0, 0, 0], ["Ti", "2d", 0, 0.5, 0.5], ["Ti", "4g", 0, 0.334, 0], ["Ti", "4h", 0, 0.1603, 0.5], ["N", "4i", 0.2544, 0, 0.7496], ["N", "8j", 0.2452, 0.3301, 0.7449]]}}, "values": {"formation_energy_eV_per_atom": -1.611, "energy_above_hull_meV_per_atom": 46, "cohesive_energy_eV_per_atom": 6.35, "band_gap_eV": 0.0, "states_at_fermi_level_per_eV_per_atom": 0.35, "unenhanced_sommerfeld_coefficient_mJ_per_K2_per_mol_of_atoms": 0.83, "density_g_per_cm3": 5.61, "volume_Å3_per_atom": 9.43, "magnetic_order": "antiferromagnetic", "kind_of_order_is_decided_in_this_method": false, "net_moment_μB_per_formula_unit": 0.0, "dimensions_of_bonding": 3, "is_polar": false, "nearest_neighbours_Å": {"Ti–N": 2.08, "Co–N": 2.14}, "neighbours": {"Co": "6 N (2 at 2.14 and 4 at 2.17 Å) and 12 Ti (4 at 2.95, 6 at 2.98 and 2 at 3.01 Å) [CoN₆ octahedron]", "Ti1": "6 N (2 at 2.08 and 4 at 2.12 Å), 10 Ti (4 at 2.96, 4 at 2.98 and 2 at 3.06 Å) and 2 Co at 2.98 Å [TiN₆ octahedron]", "Ti2": "6 N (2 at 2.09, 2 at 2.11 and 2 at 2.12 Å), 9 Ti at 2.96 to 3.02 Å and 3 Co (2 at 2.98 and 1 at 3.01 Å) [TiN₆ octahedron]", "Ti3": "6 N (2 at 2.08 and 4 at 2.11 Å), 10 Ti at 2.87 to 3.06 Å and 2 Co at 2.95 Å [TiN₆ octahedron, angles 87 to 93°]", "N1": "5 Ti (3 at 2.08 and 2 at 2.09 Å) and 1 Co at 2.14 Å", "N2": "5 Ti (3 at 2.11 and 2 at 2.12 Å) and 1 Co at 2.17 Å"}, "lowest_mixture_of_other_formulas": [{"formula": "Ti8N9", "space_group": "P-1", "share_of_atoms": 0.885, "formation_energy_eV_per_atom": -1.872, "structure_is_from": "our own calculations"}, {"formula": "Co", "share_of_atoms": 0.083}, {"formula": "N2", "space_group": "Pa-3", "share_of_atoms": 0.031, "formation_energy_eV_per_atom": -0.016, "structure_is_from": "the Materials Project"}], "energy_above_that_mixture_meV_per_atom": 46}, "notes_on_the_results": {"notes": ["Through its 6 N, Co shares edges with 12 Ti, and corners with 6 Ti. Through their 6 N, Ti1 and Ti3 each share edges with 2 Co and 10 Ti, and corners with 2 Co and 4 Ti (Ti–N–Ti 175 to 178°). Through its 6 N, Ti2 shares edges with 3 Co and 9 Ti, and corners with 6 Ti (Ti–N–Ti 175 to 178°).", "The formation energy is relative to ferromagnetic fcc Co (lower in r²SCAN than its usual form), ω-Ti (lower in r²SCAN than its usual form) and N₂ molecules.", "The magnetic order is undecided, since the lowest states are too close to rank with confidence."]}, "run_times": {"relaxation_and_ground_state": ["The learned potential PET-OMat, first guess at the structure, which DFT may not use (12 atoms): 7 s on 4 vCPUs (Intel Xeon).", "r²SCAN single point, 2 runs (12 atoms): 10 s (100 k-points, spin-polarised) and 11 s (288 k-points, light settings) on 4 vCPUs (AMD EPYC).", "r²SCAN single point, 9 runs (spin-polarised): from 8 s (12 atoms, 288 k-points, light settings) to 55 s (48 atoms, 72 k-points, light settings) on 16 vCPUs, summing to 3.1 min.", "r²SCAN relaxation, 3 runs (spin-polarised): from 20 s (12 atoms, 392 k-points, 6 steps) to 47 s (24 atoms, 450 k-points, 4 steps) on 16 vCPUs (AMD EPYC), summing to 94 s.", "r²SCAN single point with band energies (24 atoms, 450 k-points, bands at 331 k-points, spin-polarised): 70 s on 16 vCPUs (AMD EPYC).", "Together these used 96 vCPU-minutes."]}}